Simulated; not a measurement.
{"property": "binding energies and charge levels of a defect pair", "host": "α-Al₂O₃", "formula": "Al2O3", "space_group": "R-3c", "defect": "F on a site of O next to La on a site of Al", "symbol": "F_O–La_Al", "method": "The defects' values and the gaps are calculated by DFT, and not measured. The main ones are the hybrid HSE06's, with PBE0's and r²SCAN's beside them where those were obtained. The program is the DFT code, a plane-wave PAW code, at 420 eV, with one mean-value k-point in each supercell. In every functional the cell is held at r²SCAN's lattice, and the host's sites and the distances between them are r²SCAN's. At each charge r²SCAN relaxed many starts in the small cell (sites, bonds made or broken, spins and random moves), and the best of those in the main cell. HSE06 then relaxed the best few at the charges that might be stable, with further starts where a carrier might settle on one atom. PBE0, whose gap is wider, relaxed HSE06's lowest states again. Charged cells have Kumagai and Oba's correction (Phys. Rev. B 89, 195205), by our own code, with the static permittivity. Band edges are the perfect crystal's in the same functional, a hybrid's from a coarse mesh plus r²SCAN's change to a fine one, and they aren't shifted to the measured gap. As a check of the size, r²SCAN's lowest structures were relaxed again in the large cell. There is no spin–orbit coupling, dispersion term or vibrational energy. Each run's spin is collinear and fixed. Open shells with no net spin were tried only on dangling bonds in a covalent crystal, or where some moments had turned over by themselves. Holes on separate anions were mostly tried only with parallel spins, so their net spin is undecided.", "known_error": "Against 60 measured levels of pairs, most of them in Si and none a deep one in an oxide, this method's HSE06 missed by 0.09 eV on average and by at most 0.42, so close levels or spins may be in the wrong order, and 14 of the 60 came out metastable or at or beyond a band's edge. Against 18 measured binding energies HSE06 missed by 0.21 eV on average and by at most 0.74, nearly always binding too strongly. Other functionals' values weren't checked against measurements. Levels in wide-gap oxides and nitrides are probably less sure, since they move with the share of exact exchange. The large cell moved about 95% of r²SCAN's levels and bindings by 0.09 eV or less, though it tends to move a layered host's further. Searching 61 defects again, with three times the random moves, found a lower state in HSE06 for 5 of them, by 0.2 to 0.5 eV, and at 7 of 183 stable charges.", "definitions": "The two parts are nearest neighbours of their kinds of site, and an interstitial lies beside its partner or on an atom beside it. A binding energy is the separate parts' energy less the pair's, so it's positive where they attract. At a fixed charge the parts share it in the cheapest way that their counted states allow, which may leave a hole (h⁺) or an electron (e⁻) to the crystal. At a given Fermi level each has its own stable charge, and electrons come and go at that level. A neutral defect is the lowest of its neutral state and its charged ones with their carriers given to the crystal, at the band's edge or self-trapped. Each charge has the lowest sites, shape and spin that were found for it, so a level may join states on unlike sites. Levels are thermodynamic. Stable charges, structures and unlabelled values are HSE06's. A level at or just beyond an edge is of a localised state, and may lie inside the real gap, above all where HSE06's is too narrow. Another functional's values are for the same charges, from its own valence band, and may lie outside its own gap. They're left out where no such state was obtained in it, or its lowest isn't counted. A state isn't counted if a carrier has over 30% of its weight spread on the far half of the atoms, so shallow, hydrogen-like levels are missing, and such a donor or acceptor shows as charged across the gap. Nor is one in which the host breaks down at an extreme charge, by joining its anions with more holes than the parts bring or by further atoms leaving their sites, though most that have a milder charge's shape do count, as do most pairs with v_O at +2. Such states weren't searched in full. A state's energy is its cell's less the perfect cell's, with its electrons exchanged at the valence band's top and no reservoir for its atoms. Its nearest atoms are in Å from its middle. An atom's moment is the spin in its share of the cell, which can be a neighbour's dangling bond's. A small v is a vacancy.", "notes_with_values_in_HSE06_unless_they_name_another_method": ["Some of these results are doubtful; see the notes after them."], "band_gap_eV": {"HSE06": 8.11, "PBE0": 8.86, "r2SCAN": 7.14}, "binding_energies": {"at_fixed_charge": [{"reaction": "F_O(+1) + La_Al(+2) → F_O–La_Al(+3)", "doubt": "Undecided, since in HSE06 it would move by +1.0 eV with the rearranged states that aren't counted.", "binding_eV": {"HSE06": -0.18, "PBE0": -0.18}}, {"reaction": "F_O(+1) + La_Al(+1) → F_O–La_Al(+2)", "binding_eV": {"HSE06": 0.14, "PBE0": 0.15, "r2SCAN": 0.04, "r2SCAN_in_the_large_cell": 0.05}}, {"reaction": "F_O(+1) + La_Al(0) → F_O–La_Al(+1)", "binding_eV": {"HSE06": 0.43, "PBE0": 0.43, "r2SCAN": 0.44, "r2SCAN_in_the_large_cell": 0.45}}, {"reaction": "F_O(-1) + La_Al(0) → F_O–La_Al(-1)", "binding_eV": {"HSE06": 1.56, "PBE0": 1.56, "r2SCAN": 1.67, "r2SCAN_in_the_large_cell": 1.66}}, {"reaction": "F_O(-1) + La_Al(0) + e⁻ → F_O–La_Al(-2)", "binding_eV": {"HSE06": 2.23}}], "by_fermi_level_in_HSE06": [{"fermi_level": "the valence band's top", "reaction": "F_O(+1) + La_Al(+2) → F_O–La_Al(+3)", "doubt": "Undecided, since in HSE06 it would move by +1.0 eV with the rearranged states that aren't counted.", "binding_eV": {"HSE06": -0.18}}, {"fermi_level": "mid-gap", "reaction": "F_O(+1) + La_Al(0) → F_O–La_Al(+1)", "binding_eV": {"HSE06": 0.43}}, {"fermi_level": "the conduction band's bottom", "reaction": "F_O(-1) + La_Al(0) + e⁻ → F_O–La_Al(-2)", "binding_eV": {"HSE06": 2.23}}], "between_neutral_defects_in_HSE06": {"binding_eV": {"HSE06": 1.16}, "with_their_carriers_in_the_crystal": []}, "further_apart_in_r2SCAN": {"charge": 1, "about": "Some pairings beyond nearest neighbours, on the nearest pair's kinds of site, each relaxed once at its spin, with no search. A negative energy means that it's bound more strongly.", "pairings": [{"sites_apart_Å": 3.22, "energy_above_the_nearest_pair_eV": {"r2SCAN": 0.45}}, {"sites_apart_Å": 3.43, "energy_above_the_nearest_pair_eV": {"r2SCAN": 0.54}}, {"sites_apart_Å": 3.56, "energy_above_the_nearest_pair_eV": {"r2SCAN": 0.4}}, {"sites_apart_Å": 3.86, "energy_above_the_nearest_pair_eV": {"r2SCAN": 0.23}}, {"sites_apart_Å": 4.16, "energy_above_the_nearest_pair_eV": {"r2SCAN": 0.01}}, {"sites_apart_Å": 4.33, "energy_above_the_nearest_pair_eV": {"r2SCAN": 0.34}}]}}, "stable_charges_in_HSE06": [3, 2, 1, -1, -2], "charge_transition_levels": [{"transition": "(+3/+2)", "above_valence_band_eV": {"HSE06": 0.04, "PBE0": 0.41}, "below_conduction_band_in_HSE06_eV": 8.07}, {"transition": "(+2/+1)", "above_valence_band_eV": {"HSE06": 0.49, "PBE0": 0.87, "r2SCAN": -0.1, "r2SCAN_in_the_large_cell": -0.11}, "below_conduction_band_in_HSE06_eV": 7.62}, {"transition": "(+1/-1)", "above_valence_band_eV": {"HSE06": 6.96, "PBE0": 7.34, "r2SCAN": 6.17, "r2SCAN_in_the_large_cell": 6.18}, "below_conduction_band_in_HSE06_eV": 1.15}, {"transition": "(-1/-2)", "above_valence_band_eV": {"HSE06": 7.44, "PBE0": 7.83, "r2SCAN": 6.6, "r2SCAN_in_the_large_cell": 6.6}, "below_conduction_band_in_HSE06_eV": 0.67}], "levels_of_metastable_charges_between": [{"transition": "(+1/0)", "above_valence_band_eV": {"HSE06": 7.32, "r2SCAN": 6.42}, "below_conduction_band_in_HSE06_eV": 0.79}, {"transition": "(0/-1)", "above_valence_band_eV": {"HSE06": 6.59, "r2SCAN": 5.91}, "below_conduction_band_in_HSE06_eV": 1.51}], "parts_alone": {"F_O": {"stable_charges_in_HSE06": [1, -1], "charge_transition_levels": [{"transition": "(+1/-1)", "above_valence_band_eV": {"HSE06": 7.52, "PBE0": 7.9, "r2SCAN": 6.78, "r2SCAN_in_the_large_cell": 6.79}, "below_conduction_band_in_HSE06_eV": 0.59}], "levels_of_metastable_charges_between": [{"transition": "(+1/0)", "above_valence_band_eV": {"HSE06": 8.04, "PBE0": 8.44, "r2SCAN": 7.26, "r2SCAN_in_the_large_cell": 7.25}, "below_conduction_band_in_HSE06_eV": 0.06}, {"transition": "(0/-1)", "above_valence_band_eV": {"HSE06": 7.0, "PBE0": 7.37, "r2SCAN": 6.31, "r2SCAN_in_the_large_cell": 6.32}, "below_conduction_band_in_HSE06_eV": 1.11}]}, "La_Al": {"stable_charges_in_HSE06": [2, 1, 0], "charge_transition_levels": [{"transition": "(+2/+1)", "above_valence_band_eV": {"HSE06": 0.36, "PBE0": 0.74, "r2SCAN": -0.15, "r2SCAN_in_the_large_cell": -0.14}, "below_conduction_band_in_HSE06_eV": 7.74}, {"transition": "(+1/0)", "above_valence_band_eV": {"HSE06": 0.78, "PBE0": 1.16, "r2SCAN": 0.3, "r2SCAN_in_the_large_cell": 0.28}, "below_conduction_band_in_HSE06_eV": 7.33}]}}, "states": [{"method": "HSE06", "charge": 3, "stable_for_fermi_levels_eV": [0.0, 0.04], "net_spin_μB": 2, "structure": "One F lies on a 4-fold site of O, with 3 Al at 1.93 to 2.17 Å and 1 La at 2.57 Å. One La lies 0.59 Å from a 6-fold site of Al, with 9 O at 2.13 to 2.99 Å and 1 F at 2.57 Å. Those two atoms are 2.57 Å apart. Its largest moments, in μB, are 0.63 on O, 0.56 on O, 0.34 on O and 0.26 on O.", "energy_eV": {"HSE06": -5958.341}, "of_which_Kumagai_Oba_correction_eV": 1.941, "nearest_atoms": ["F 0.84 0.03 0.97", "La -0.84 -0.03 -0.97", "Al 1.69 -1.44 1.89", "Al 1.75 1.54 0.04", "O 0.36 1.71 -1.24", "Al -0.87 0.00 2.31", "O -3.01 0.22 -1.28", "O 0.17 -1.99 -1.26", "O -1.47 -1.31 1.02", "O -1.53 1.27 1.00", "O -0.01 -4.09 -1.09", "O -4.75 1.43 -1.05"]}, {"method": "HSE06", "charge": 2, "stable_for_fermi_levels_eV": [0.04, 0.49], "net_spin_μB": 1, "structure": "One F lies on a 4-fold site of O, with 3 Al at 1.93 to 2.17 Å and 1 La at 2.59 Å. One La lies 0.60 Å from a 6-fold site of Al, with 10 O at 2.13 to 3.02 Å and 1 F at 2.59 Å. Those two atoms are 2.59 Å apart. Its largest moments, in μB, are 0.56 on O and 0.34 on O.", "energy_eV": {"HSE06": -5958.304}, "of_which_Kumagai_Oba_correction_eV": 1.008, "nearest_atoms": ["F 0.86 0.01 0.97", "La -0.86 -0.01 -0.97", "Al 1.69 -1.48 1.87", "Al 1.77 1.51 0.04", "O 0.20 -1.85 -1.21", "O 0.39 1.70 -1.24", "Al -0.85 -0.04 2.30", "O -3.03 0.18 -1.28", "O -1.53 1.25 1.02", "O -1.46 -1.34 1.02", "O -4.72 1.38 -1.08"], "next_state_found": {"method": "HSE06", "higher_by_eV": {"HSE06": 0.09}, "net_spin_μB": 1, "structure": "One F lies on a 4-fold site of O, with 3 Al at 1.93 to 2.17 Å and 1 La at 2.54 Å. One La lies 0.59 Å from a 6-fold site of Al, with 9 O at 2.11 to 3.03 Å and 1 F at 2.54 Å. Those two atoms are 2.54 Å apart. Its largest moments, in μB, are 0.54 on O and 0.35 on O."}}, {"method": "HSE06", "charge": 1, "stable_for_fermi_levels_eV": [0.49, 6.96], "net_spin_μB": 0, "structure": "One F lies on a 4-fold site of O, with 3 Al at 1.92 to 2.17 Å and 1 La at 2.57 Å. One La lies 0.59 Å from a 6-fold site of Al, with 9 O at 2.12 to 3.06 Å and 1 F at 2.57 Å. Those two atoms are 2.57 Å apart.", "energy_eV": {"HSE06": -5957.817}, "of_which_Kumagai_Oba_correction_eV": 0.363, "nearest_atoms": ["F 0.83 0.02 0.98", "La -0.83 -0.02 -0.98", "Al 1.64 -1.49 1.86", "Al 1.73 1.52 0.02", "O -2.93 0.07 -1.25", "O 0.17 -1.89 -1.23", "O 0.36 1.75 -1.26", "Al -0.91 -0.03 2.28", "O -1.58 1.25 1.01", "O -1.50 -1.35 1.02", "O 2.31 -0.15 3.10"], "next_state_found": {"method": "HSE06", "higher_by_eV": {"HSE06": 0.18}, "net_spin_μB": 0, "structure": "One La lies 0.52 Å from a 6-fold site of Al, with 9 O at 2.12 to 3.06 Å and 1 F at 2.20 Å. One F lies 0.53 Å from a 4-fold site of O, with 3 Al at 1.83 to 2.15 Å, 1 La at 2.20 Å and 2 O at 2.26 to 2.38 Å. Those two atoms are 2.20 Å apart."}}, {"method": "HSE06", "charge": 0, "stable_for_fermi_levels_eV": null, "net_spin_μB": 1, "structure": "One La lies 0.64 Å from a 6-fold site of Al, with 9 O at 2.15 to 3.05 Å and 1 F at 2.22 Å. One F lies between the sites, with 2 Al at 1.75 to 2.24 Å, 2 O at 2.20 to 2.26 Å and 1 La at 2.22 Å. A 4-fold site of O is empty, 1.55 Å from the La and 1.03 Å from the F. Those two atoms are 2.22 Å apart. Its largest moments, in μB, are 0.33 on Al, 0.19 on La and 0.13 on F.", "energy_eV": {"HSE06": -5950.496}, "of_which_Kumagai_Oba_correction_eV": 0}, {"method": "HSE06", "charge": -1, "stable_for_fermi_levels_eV": [6.96, 7.44], "net_spin_μB": 0, "structure": "One La lies 0.61 Å from a 6-fold site of Al, with 8 O at 2.18 to 2.94 Å and 1 F at 2.33 Å. One F lies between the sites, with 2 Al at 1.81 to 2.03 Å, 4 O at 2.17 to 2.29 Å and 1 La at 2.33 Å. A 4-fold site of O is empty, 1.51 Å from the La and 1.51 Å from the F. Those two atoms are 2.33 Å apart.", "energy_eV": {"HSE06": -5943.904}, "of_which_Kumagai_Oba_correction_eV": -0.058, "nearest_atoms": ["La 0.32 -1.16 -0.13", "F 0.19 1.08 0.51", "Al 0.36 1.57 -1.22", "Al -1.91 0.17 -1.67", "Al 0.41 1.41 2.50", "Al -2.09 0.14 0.97", "O -1.40 1.61 1.89", "O -0.53 -3.14 -0.40", "O 2.48 -1.17 -0.41", "O 1.38 -0.09 1.97", "O 2.22 1.35 -0.45", "O -0.38 3.08 -0.44", "O -1.12 -1.21 1.83", "O 1.36 2.85 1.78", "O -2.74 -1.24 -0.36"]}, {"method": "HSE06", "charge": -2, "stable_for_fermi_levels_eV": [7.44, 8.11], "net_spin_μB": 1, "structure": "One La lies 0.60 Å from a 6-fold site of Al, with 8 O at 2.22 to 3.00 Å, 1 F at 2.39 Å and 2 Al at 2.77 to 2.84 Å. One F lies between the sites, with 2 Al at 1.82 to 1.88 Å, 5 O at 2.18 to 2.33 Å and 1 La at 2.39 Å. A 4-fold site of O is empty, 1.38 Å from the La and 1.72 Å from the F. Those two atoms are 2.39 Å apart. Its largest moments, in μB, are 0.29 on La, 0.28 on Al and 0.12 on Al.", "energy_eV": {"HSE06": -5936.465}, "of_which_Kumagai_Oba_correction_eV": 0.224, "nearest_atoms": ["La 0.21 -1.15 -0.11", "F 0.29 1.15 0.56", "Al 0.35 1.45 -1.24", "Al -1.87 0.16 -1.71", "Al 0.42 1.33 2.42", "Al -2.06 0.04 0.95", "O -1.41 1.54 1.86", "O 1.38 -0.19 1.94", "O -0.50 -3.22 -0.48", "O 2.25 1.28 -0.53", "O 2.44 -1.23 -0.48", "O -0.40 3.02 -0.51", "O 1.39 2.82 1.76", "O -1.14 -1.35 1.89"]}, {"method": "HSE06", "charge": -3, "stable_for_fermi_levels_eV": null, "net_spin_μB": 0, "structure": "One F lies between the sites, with 2 Al at 1.79 to 1.82 Å, 5 O at 2.19 to 2.28 Å and 1 La at 2.45 Å. One La lies 0.60 Å from a 6-fold site of Al, with 7 O at 2.24 to 2.97 Å, 1 F at 2.45 Å and 3 Al at 2.69 to 2.87 Å. A 4-fold site of O is empty, 1.81 Å from the F and 1.36 Å from the La. Those two atoms are 2.45 Å apart.", "energy_eV": {"HSE06": -5928.226}, "of_which_Kumagai_Oba_correction_eV": 0.84}, {"method": "HSE06", "charge": -4, "stable_for_fermi_levels_eV": null, "net_spin_μB": 1, "structure": "One F lies between the sites, with 2 Al at 1.79 to 1.89 Å, 5 O at 2.15 to 2.25 Å and 1 La at 2.41 Å. One La lies on a 6-fold site of Al, with 5 O at 2.24 to 2.44 Å, 1 F at 2.41 Å and 3 Al at 2.70 to 2.76 Å. A 4-fold site of O is empty, 3.09 Å from the F and 1.78 Å from the La. Those two atoms are 2.41 Å apart. Of the host's other atoms, these have drawn together: Al–Al from 3.22 to 2.52 Å. Of the host's other atoms, these have drawn apart: O–Al from 1.86 to 2.57 Å, O–Al from 1.97 to 2.64 Å and Al–O from 1.97 to 2.96 Å. Its largest moments, in μB, are 0.26 on Al and 0.25 on La.", "energy_eV": {"HSE06": -5919.252}, "of_which_Kumagai_Oba_correction_eV": 1.727}], "search": {"charges_tried": [-5, -4, -3, -2, -1, 0, 1, 2, 3], "r2SCAN_relaxations_in_the_small_cell": 521, "r2SCAN_relaxations_in_the_main_cell": 51, "HSE06_relaxations": 28}, "host_crystal": {"lattice": "relaxed in r²SCAN", "primitive_cell_Å": ["-4.7587 0.0000 0.0000", "2.3794 -4.1212 0.0000", "-2.3794 1.3737 4.3315"], "atoms_Å": ["Al -4.7587 0.0000 1.9243", "Al 0.0000 -2.7474 2.4072", "Al -2.3794 -1.3737 0.2415", "Al -2.3794 -1.3737 4.0901", "O -3.3008 0.0000 3.2487", "O -1.4579 -2.7474 1.0829", "O -3.1083 -2.8586 3.2487", "O -1.6504 0.1112 1.0829", "O -0.7289 -1.2626 3.2487", "O -4.0298 -1.4849 1.0829"], "static_permittivity_in_r2SCAN_xx_yy_zz": [9.3, 9.3, 11.3], "supercells": {"small": {"atoms": 80, "nearest_image_Å": 9.5}, "main": {"atoms": 190, "nearest_image_Å": 12.7, "matrix": [[-2, -3, -1], [0, 2, -1], [3, 0, -1]], "k_point": [0.23, -0.23, -0.25]}, "large": {"atoms": 380, "nearest_image_Å": 16.1}}}, "notes_on_the_results": {"notes_with_values_in_HSE06_unless_they_name_another_method": ["F_O–La_Al(-2) has more electrons than such parts usually hold, near the conduction band, so some may be the host's own.", "F_O–La_Al(+3) has a state in which atoms of the host have joined or left their sites to take the further holes, which isn't counted. It would lie under the less positive charges for a Fermi level below 0.76 eV. The state that is given lies 1.00 eV above it."]}, "run_times": ["search of many r²SCAN relaxations, four at a time, in the small cell, 12 runs (80 atoms): 544 to 1,114 s each on 16 vCPUs (AMD EPYC).", "r²SCAN relaxation, in the main cell, 58 runs: 32 to 175 s each on 8 vCPUs (AMD EPYC, Intel Xeon).", "HSE06 band edges, in the primitive cell (10 atoms): 9 s on 32 vCPUs (AMD EPYC).", "r²SCAN band edges, in the primitive cell, 2 runs (10 atoms): 8 to 29 s each on 32 vCPUs (AMD EPYC).", "HSE06 relaxation, in the main cell, 29 runs: 5 to 17 s each on one H100.", "r²SCAN relaxation, in the large cell: 32 s on 32 vCPUs (AMD EPYC).", "r²SCAN relaxation, in the large cell, 6 runs: 5 to 10 s each on one H100.", "PBE0 relaxation, in the main cell, 7 runs: 5 to 13 s each on one H100.", "PBE0 band edges, in the primitive cell (10 atoms): 10 s on 32 vCPUs (AMD EPYC)."]}